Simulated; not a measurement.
{"formula": "MnPt", "space_group": "P4/mmm", "property": "relaxed structure and ground state", "method": {"name": "AM05", "program": "VASP 6.6.1", "in_general": "The crystal is relaxed with density functional theory in VASP, a plane-wave PAW code, using AM05, a GGA functional, with spin. DFT starts from a learned potential's guess (PET-MAD or PET-OMat) where that lies near the starting structure, and from the starting structure too where the guess goes far. A few collinear magnetic orders are tried wherever a moment survives, and the relaxation keeps the starting symmetry unless such an order lowers it. All this is at 0 K, for perfectly ordered crystals, without zero-point energy, spin–orbit coupling, a Hubbard U or long-range dispersion forces. VASP gives the energies, forces and stresses, and our own optimiser moves the atoms and the cell, with the stress corrected for the finite cutoff."}, "values": {"volume_Å3_per_atom": 13.88, "density_g_per_cm3": 14.95, "formation_energy_eV_per_atom": -0.408, "band_gap_eV": 0.0, "magnetic_order": "antiferromagnetic", "net_spin_moment_μB_per_formula_unit": 0.0, "largest_atomic_spin_moment_μB": 3.5}, "structure": {"cell": {"a": 2.747, "c": 3.679}, "sites": [["Mn", "1a", 0, 0, 0], ["Pt", "1d", 0.5, 0.5, 0.5]], "relaxed_in": "AM05", "starting_structure": "a measured one from the Crystallography Open Database", "before_relaxation": {"space_group": "P4/mmm", "cell": {"a": 2.83, "c": 3.66}, "sites": [["Mn", "1a", 0, 0, 0], ["Pt", "1d", 0.5, 0.5, 0.5]]}}, "measured": ["Measured at an unlisted temperature: a = 2.830 Å and c = 3.660 Å (Philosophical Magazine, Serie 8 10, 291, 1964; COD 1523307). The relaxed volume is 5.3% smaller."], "notes_on_the_results": {"notes": ["Relaxed MnPt: space group P4/mmm, 2 atoms in the primitive cell, 13.88 Å³ per atom, 14.95 g/cm³", "Neighbours: Mn has 8 Pt at 2.68 Å and 4 Mn at 2.75 Å [cuboctahedron]. Pt has 8 Mn at 2.68 Å and 4 Pt at 2.75 Å [cuboctahedron].", "Formation energy: −0.408 eV per atom, from fcc Mn (space group Fm-3m, not its usual form) and fcc Pt (space group Fm-3m).", "Magnetism: antiferromagnetic, with no net moment. Spins are opposed in all of the Mn–Mn pairs at 2.75 Å and in none at 3.68 Å. The spins form alternating (110) layers, 1.9 Å apart. The moments within atomic spheres, whose radii are about 0.4 of each atom's shortest bond and so grow with it, are Mn ±3.50 μB.", "This is the lowest state found from 13 collinear starts. On one structure close to the final one, rougher runs with fewer k-points give the states these energies in meV per Mn, by the share of Mn–Mn pairs that are opposed: this order (all at 2.75 Å and none at 3.68 Å), −419; all at 2.75 Å and all at 3.68 Å, −339; half at 2.75 Å and all at 3.68 Å, −88; none at 2.75 Å and all at 3.68 Å, −85; parallel, 0. With each relaxed and with the full k-points, this state lies 382 meV per Mn below parallel spins.", "Band gap (AM05): none, so it is a metal. Its electrons could fill whole bands, but these overlap the next by at least 1.71 eV. The density of states at the Fermi level, averaged over about 0.1 eV, is 0.13 per eV per atom."]}, "run_times": {"this_calculation": ["VASP, AM05 single point, 20 runs (spin-polarised, light settings): from 15 s (2 atoms, 150 k-points) to 1.7 min (8 atoms, 384 k-points) on 16 vCPUs, summing to 10 min.", "The learned potential PET-OMat, finite-difference Hessian to precondition DFT's relaxation, 5 runs: from 9 s (2 atoms) to 11 s (4 atoms) on 4 vCPUs (Intel Xeon), summing to 50 s.", "VASP, AM05 relaxation, 5 runs (spin-polarised): from 53 s (2 atoms, 1,536 k-points, 3 steps) to 3.0 min (4 atoms, 1,936 k-points, 5 steps) on 16 vCPUs, summing to 11 min.", "VASP, AM05 single point with band energies (4 atoms, 1,936 k-points, bands at 207 k-points, spin-polarised): 88 s on 16 vCPUs (Intel Xeon).", "Together these used 6.2 vCPU-hours."]}}